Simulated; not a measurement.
{"formula": "Zr3Rh4P4", "space_group": "Immm", "property": "Bader charges", "method": {"name": "r²SCAN, with Bader's analysis of the density", "program": "our DFT code", "known_error": "In our tests on over 100 crystals, our DFT code's and VASP's mean charges of an element differed by 0.01 e in the median, and by about 0.3 e at most, in perchlorates, where our DFT code's match a calculation with all the electrons."}, "notes": ["Sites are numbered by element in the order of the structure's list, and are given only where an element's atoms differ by 0.05 e or more.", "A Bader charge is not an oxidation state: in a salt it's usually smaller, and in an alloy it also counts how the atoms share the space.", "Our own script averages the atoms' charges, and gives any maximum of the density on a bond between two like atoms of a non-metal or metalloid to those atoms.", "Electrons between the atoms, as in an electride, count as an atom's unless the density has a maximum there."], "values": {"mean_charges_e": {"Zr": 1.7, "Rh": -0.46, "P": -0.82}, "charges_of_unlike_sites_e": {"P1": -1.12, "P2": -0.52}, "mean_basin_volumes_Å3": {"Zr": 13.2, "Rh": 15.7, "P": 16.1}}, "structure": {"cell": {"a": 3.857, "b": 6.793, "c": 12.708}, "sites": [["Zr", "2a", 0, 0, 0], ["Zr", "4j", 0.5, 0, 0.3815], ["Rh", "8l", 0, 0.2953, 0.3252], ["P", "4h", 0, 0.2054, 0.5], ["P", "4i", 0, 0, 0.2165]], "relaxed_in": "r²SCAN", "starting_structure": "a calculated one from the Alexandria database"}, "ground_state": {"method": "r²SCAN", "program": "our DFT code", "energy_above_hull_meV_per_atom": 93, "magnetic_order": "none"}, "run_times": {"this_property": ["Our DFT code, r²SCAN single point with Bader charges (11 atoms, 540 k-points): 55 s on 4 vCPUs (Intel Xeon)."]}}